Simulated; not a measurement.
{"property": "binding energies and charge levels of a defect pair", "host": "rutile SnO₂", "formula": "SnO2", "space_group": "P4_2/mnm", "defect": "Nb on a site of Sn next to Sb on a site of Sn", "symbol": "Nb_Sn–Sb_Sn", "method": "The defects' values and the gaps are calculated by DFT, and not measured. The main ones are the hybrid HSE06's, with PBE0's and r²SCAN's beside them where those were obtained. The program is the DFT code, a plane-wave PAW code, at 420 eV, with one mean-value k-point in each supercell. In every functional the cell is held at r²SCAN's lattice, and the host's sites and the distances between them are r²SCAN's. At each charge r²SCAN relaxed many starts in the small cell (sites, bonds made or broken, spins and random moves), and the best of those in the main cell. HSE06 then relaxed the best few at the charges that might be stable, with further starts where a carrier might settle on one atom. PBE0, whose gap is wider, relaxed HSE06's lowest states again. Charged cells have Kumagai and Oba's correction (Phys. Rev. B 89, 195205), by our own code, with the static permittivity. Band edges are the perfect crystal's in the same functional, a hybrid's from a coarse mesh plus r²SCAN's change to a fine one, and they aren't shifted to the measured gap. As a check of the size, r²SCAN's lowest structures were relaxed again in the large cell. There is no spin–orbit coupling, dispersion term or vibrational energy. Each run's spin is collinear and fixed. Open shells with no net spin were tried only on dangling bonds in a covalent crystal, or where some moments had turned over by themselves. Holes on separate anions were mostly tried only with parallel spins, so their net spin is undecided.", "known_error": "Against 60 measured levels of pairs, most of them in Si and none a deep one in an oxide, this method's HSE06 missed by 0.09 eV on average and by at most 0.42, so close levels or spins may be in the wrong order, and 14 of the 60 came out metastable or at or beyond a band's edge. Against 18 measured binding energies HSE06 missed by 0.21 eV on average and by at most 0.74, nearly always binding too strongly. Other functionals' values weren't checked against measurements. Levels in wide-gap oxides and nitrides are probably less sure, since they move with the share of exact exchange. The large cell moved about 95% of r²SCAN's levels and bindings by 0.09 eV or less, though it tends to move a layered host's further. Searching 61 defects again, with three times the random moves, found a lower state in HSE06 for 5 of them, by 0.2 to 0.5 eV, and at 7 of 183 stable charges.", "definitions": "The two parts are nearest neighbours of their kinds of site, and an interstitial lies beside its partner or on an atom beside it. A binding energy is the separate parts' energy less the pair's, so it's positive where they attract. At a fixed charge the parts share it in the cheapest way that their counted states allow, which may leave a hole (h⁺) or an electron (e⁻) to the crystal. At a given Fermi level each has its own stable charge, and electrons come and go at that level. A neutral defect is the lowest of its neutral state and its charged ones with their carriers given to the crystal, at the band's edge or self-trapped. Each charge has the lowest sites, shape and spin that were found for it, so a level may join states on unlike sites. Levels are thermodynamic. Stable charges, structures and unlabelled values are HSE06's. A level at or just beyond an edge is of a localised state, and may lie inside the real gap, above all where HSE06's is too narrow. Another functional's values are for the same charges, from its own valence band, and may lie outside its own gap. They're left out where no such state was obtained in it, or its lowest isn't counted. A state isn't counted if a carrier has over 30% of its weight spread on the far half of the atoms, so shallow, hydrogen-like levels are missing, and such a donor or acceptor shows as charged across the gap. Nor is one in which the host breaks down at an extreme charge, by joining its anions with more holes than the parts bring or by further atoms leaving their sites, though most that have a milder charge's shape do count, as do most pairs with v_O at +2. Such states weren't searched in full. A state's energy is its cell's less the perfect cell's, with its electrons exchanged at the valence band's top and no reservoir for its atoms. Its nearest atoms are in Å from its middle. An atom's moment is the spin in its share of the cell, which can be a neighbour's dangling bond's. A small v is a vacancy.", "notes_with_values_in_HSE06_unless_they_name_another_method": [], "band_gap_eV": {"HSE06": 2.84, "PBE0": 3.55, "r2SCAN": 1.77}, "binding_energies": {"at_fixed_charge": [{"reaction": "Nb_Sn(+1) + Sb_Sn(+1) → Nb_Sn–Sb_Sn(+2)", "binding_eV": {"HSE06": -0.3, "PBE0": -0.3, "r2SCAN": -0.3, "r2SCAN_in_the_large_cell": -0.3}}, {"reaction": "Nb_Sn(+1) + Sb_Sn(+1) + e⁻ → Nb_Sn–Sb_Sn(+1)", "binding_eV": {"HSE06": -0.23}}], "by_fermi_level_in_HSE06": [{"fermi_level": "the valence band's top", "reaction": "Nb_Sn(+1) + Sb_Sn(+1) → Nb_Sn–Sb_Sn(+2)", "binding_eV": {"HSE06": -0.3}}, {"fermi_level": "mid-gap", "reaction": "Nb_Sn(+1) + Sb_Sn(+1) → Nb_Sn–Sb_Sn(+2)", "binding_eV": {"HSE06": -0.3}}, {"fermi_level": "the conduction band's bottom", "reaction": "Nb_Sn(+1) + Sb_Sn(+1) + e⁻ → Nb_Sn–Sb_Sn(+1)", "binding_eV": {"HSE06": -0.23}}], "between_neutral_defects_in_HSE06": {"binding_eV": {"HSE06": -0.23}, "with_their_carriers_in_the_crystal": ["Nb_Sn–Sb_Sn(+1)", "Nb_Sn(+1)", "Sb_Sn(+1)"]}, "further_apart_in_r2SCAN": {"charge": 2, "about": "Some pairings beyond nearest neighbours, on the nearest pair's kinds of site, each relaxed once at its spin, with no search. A negative energy means that it's bound more strongly.", "pairings": [{"sites_apart_Å": 4.76, "energy_above_the_nearest_pair_eV": {"r2SCAN": -0.06}}, {"sites_apart_Å": 4.76, "energy_above_the_nearest_pair_eV": {"r2SCAN": -0.05}}]}}, "stable_charges_in_HSE06": [2, 1], "charge_transition_levels": [{"transition": "(+2/+1)", "above_valence_band_eV": {"HSE06": 2.78, "PBE0": 3.16, "r2SCAN": 2.01}, "below_conduction_band_in_HSE06_eV": 0.07}], "levels_at_or_just_beyond_an_edge_in_HSE06": [{"transition": "(+1/0)", "above_valence_band_eV": {"HSE06": 3.08, "r2SCAN": 2.18}, "below_conduction_band_in_HSE06_eV": -0.24}], "parts_alone": {"Nb_Sn": {"stable_charges_in_HSE06": [1], "charge_transition_levels": []}, "Sb_Sn": {"stable_charges_in_HSE06": [1], "charge_transition_levels": []}}, "states": [{"method": "HSE06", "charge": 2, "stable_for_fermi_levels_eV": [0.0, 2.78], "net_spin_μB": 0, "structure": "One Nb lies on a 6-fold site of Sn, with 6 O at 1.93 to 2.11 Å. One Sb lies on a 6-fold site of Sn, with 6 O at 1.99 to 2.02 Å. Those two atoms are 3.79 Å apart.", "energy_eV": {"HSE06": 1006.43}, "of_which_Kumagai_Oba_correction_eV": 0.632, "nearest_atoms": ["Nb -1.21 1.21 -0.81", "Sb 1.21 -1.21 0.81", "O -2.07 2.07 -2.31", "O -2.05 2.05 0.74", "O 0.30 -2.10 2.35", "O 2.10 -0.29 2.34", "O 0.32 -2.12 -0.72", "O 2.12 -0.31 -0.72", "O -2.58 -0.24 -0.78", "O 2.64 -2.62 0.82", "O 0.24 2.59 -0.77", "O -0.26 0.25 -2.30", "O -0.22 0.21 0.75"], "next_state_found": {"method": "HSE06", "higher_by_eV": {"HSE06": 0.13}, "net_spin_μB": 0, "structure": "One Nb lies on a 6-fold site of Sn, with 6 O at 1.93 to 2.09 Å. One Sb lies on a 6-fold site of Sn, with 6 O at 1.99 to 2.01 Å. Those two atoms are 3.25 Å apart."}}, {"method": "HSE06", "charge": 1, "stable_for_fermi_levels_eV": [2.78, 2.84], "net_spin_μB": 1, "structure": "One Sb lies on a 6-fold site of Sn, with 6 O at 2.00 to 2.01 Å. One Nb lies on a 6-fold site of Sn, with 6 O at 2.02 to 2.10 Å. Those two atoms are 3.22 Å apart. Its largest moments, in μB, are 0.75 on Nb.", "energy_eV": {"HSE06": 1009.206}, "of_which_Kumagai_Oba_correction_eV": 0.174, "nearest_atoms": ["Sb 0.00 0.00 1.61", "Nb 0.00 0.00 -1.61", "O -0.91 0.90 3.14", "O 0.91 -0.90 3.14", "O 0.90 -0.89 0.07", "O -0.90 0.89 0.06", "O 1.42 1.42 1.60", "O -1.42 -1.42 1.60", "O -1.42 -1.43 -1.59", "O 1.43 1.43 -1.59", "O -0.91 0.91 -3.20", "O 0.91 -0.91 -3.20"]}, {"method": "HSE06", "charge": 0, "stable_for_fermi_levels_eV": null, "net_spin_μB": 0, "structure": "One Sb lies on a 6-fold site of Sn, with 6 O at 2.05 to 2.48 Å. One Nb lies on a 6-fold site of Sn, with 6 O at 1.85 to 2.07 Å. Those two atoms are 3.31 Å apart.", "energy_eV": {"HSE06": 1012.286}, "of_which_Kumagai_Oba_correction_eV": 0}], "search": {"charges_tried": [-2, -1, 0, 1, 2, 3], "r2SCAN_relaxations_in_the_small_cell": 269, "r2SCAN_relaxations_in_the_main_cell": 19, "HSE06_relaxations": 4}, "host_crystal": {"lattice": "relaxed in r²SCAN", "primitive_cell_Å": ["0.0000 0.0000 3.2003", "4.7600 0.0000 0.0000", "0.0000 4.7600 0.0000"], "atoms_Å": ["Sn 0.0000 0.0000 0.0000", "Sn 2.3800 2.3800 1.6002", "O 1.4560 1.4560 0.0000", "O 3.3040 3.3040 0.0000", "O 0.9240 3.8361 1.6002", "O 3.8361 0.9240 1.6002"], "static_permittivity_in_r2SCAN_xx_yy_zz": [11.9, 11.9, 9.6], "supercells": {"small": {"atoms": 72, "nearest_image_Å": 9.6}, "main": {"atoms": 120, "nearest_image_Å": 12.4, "matrix": [[-2, 2, -1], [2, -1, -2], [-2, -2, 1]], "k_point": [0.188, -0.23, 0.25]}, "large": {"atoms": 288, "nearest_image_Å": 16.5}}}, "run_times": ["search of many r²SCAN relaxations, four at a time, in the small cell, 10 runs (72 atoms): 310 to 1,205 s each on 16 vCPUs (AMD EPYC).", "r²SCAN relaxation, in the main cell, 22 runs: 39 to 228 s each on 8 vCPUs (AMD EPYC, Intel Xeon).", "HSE06 band edges, in the primitive cell (6 atoms): 9 s on 32 vCPUs (AMD EPYC).", "r²SCAN band edges, in the primitive cell, 2 runs (6 atoms): 8 s each on 32 vCPUs (AMD EPYC).", "HSE06 relaxation, in the main cell, 5 runs: 6 to 9 s each on one H100.", "r²SCAN relaxation, in the large cell, 3 runs: 4 to 17 s each on one H100.", "PBE0 relaxation, in the main cell, 3 runs: 5 to 9 s each on one H100.", "PBE0 band edges, in the primitive cell (6 atoms): 8 s on 32 vCPUs (AMD EPYC)."]}